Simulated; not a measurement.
{"formula": "YMgInS4", "space_group": "Imma", "property": "point defect", "of": {"defect": "Zn on In's site"}, "method": {"name": "r²SCAN supercell at one k-point, searched from several starting structures in PBEsol, corrected for its size, and set against HSE06's band edges", "program": "VASP 6.6.1, with our DFT code for the band edges and the permittivity, and pydefect 0.10.1 for the correction", "known_error": "Twenty-four acceptors' levels were 0.26 eV from measured ones on average, and mostly too deep, and localised holes were up to 0.8 eV too deep; formation energies were 0.5 eV off for Schottky and Frenkel pairs, nearly all in halides, and a like calculation of neutral oxygen vacancies was 0.8 eV off."}, "notes": ["Charges from +1 to −1 were calculated, in a supercell of 56 atoms whose images lie 11.0 Å apart. There, at one mean-value k-point, away from Γ, VASP relaxed ten defect structures with PBEsol, and then, with r²SCAN, the best at each charge that the defect held. A relaxation stops, often at its first step in the second functional, once it is predicted to gain under 4 meV more in the first or 8 meV in the second, and that gain is counted. One that runs out of steps may have up to 50 meV left. The size correction (after Kumagai and Oba) uses a static permittivity of 12.4 to 12.7 by axis.", "The remaining notes are on the crystal's structure and ground state.", "The gap in r²SCAN is typically 20 to 30% too narrow, by our tests."], "caution": "Some of these results are doubtful; see the notes after them.", "structure": {"cell": {"a": 7.718, "b": 7.772, "c": 10.917}, "sites": [["Y", "4a", 0, 0, 0], ["Mg", "4c", 0.25, 0.25, 0.25], ["In", "4e", 0, 0.25, 0.6317], ["S", "8h", 0, 0.0213, 0.2485], ["S", "8i", 0.2446, 0.25, 0.0089]], "relaxed_in": "r²SCAN", "starting_structure": "a calculated one from the Alexandria database"}, "values": {"host_band_gap_eV": 1.72, "stable_charges": [1, 0, -1], "transition_levels": [{"charges": "+1/0", "above_valence_band_eV": 0.38, "below_conduction_band_eV": 1.34}, {"charges": "0/-1", "above_valence_band_eV": 0.55, "below_conduction_band_eV": 1.17, "kind": "hole localised at the defect"}], "formation_energy_with_fermi_level_at_valence_band_top_eV": {"+1": 1.12, "0": 1.51, "-1": 2.06}, "formation_energy_with_fermi_level_in_mid_gap_eV": 1.2, "growth_for_these_energies": {"favours_the_defect": "most", "chemical_potentials_from_elements_at_0_K_eV": {"Zn": -1.96, "In": -1.98}, "in_equilibrium_with": ["the phases into which the crystal would decompose, in its place", "elemental S", "solid MgS from the Materials Project", "solid MgIn₂S₄ from the Materials Project", "solid ZnS from the Materials Project"]}, "unpaired_electrons": {"+1": 0, "0": 1, "-1": 0}, "capture_of_a_carrier": {"charge_before": 0, "captures": "electron", "zero_phonon_line_eV": 1.17, "relaxation_energy_eV": 0.72, "mean_phonon_energy_meV": 25, "huang_rhys_factor": 28.7, "classical_barrier_to_nonradiative_capture_eV": 0.07, "emission_peak_if_radiative_eV": null, "emission_width_at_300_K_eV": null}}, "ground_state": {"method": "r²SCAN", "program": "our DFT code", "energy_above_hull_meV_per_atom": 28, "magnetic_order": "none"}, "notes_on_the_results": {"notes": ["Aligned by the mean electrostatic potential, HSE06's valence-band top lies 0.41 eV below r²SCAN's, and its conduction-band bottom 0.10 eV above r²SCAN's, whose gap is 1.21 eV with the supercell's settings. Unless it is said below, a deep level stays put while those edges move, so its depth changes by that edge's shift.", "At the level (0/−1) the hole is localised on a single S (one with 2 Mg, 1 Y and 1 Zn neighbours). Its energy is taken from the orbital that it empties, in the distorted cell with that orbital filled, since r²SCAN would spread it out, and moves with the valence-band top from r²SCAN to HSE06.", "At a charge of −1, it has 4 S at 2.41 Å, where In had 4 S at 2.49 Å. At a charge of +1, it has 4 S at 2.32 to 2.58 Å, where In had 4 S at 2.49 Å, and lies 0.3 Å off the site, and 2 S atoms have moved 0.8 to 0.9 Å off their sites, and two S have formed a bond of 2.10 Å. At a charge of 0 the defect has the localised hole. 66% of its orbital is on one S, with 15% in all on two more S nearby. The first S's bond to Zn, of 2.41 Å, lengthens by 0.05 Å, its 2 bonds to Mg, of 2.60 Å, lengthen by between 0.29 and 0.36 Å, and its bond to Y, of 2.68 Å, lengthens by 0.15 Å. The S moves 0.24 Å relative to those neighbours.", "These energies put the crystal 28 meV per atom above its competing phases of other formulas, which is within the functional's error, so it is taken as level with them, which narrows the chemical potentials' range or fixes them.", "At a charge of 0 the defect can capture an electron from the conduction-band bottom, which frees 1.17 eV. The atoms then move, by 3.3 amu^½ Å in mass-weighted distance, and give 0.72 eV to phonons, so the emission peaks at 0.45 eV. Of that relaxation, 0.17 eV is the correction for the cell's size, mostly for the ions' polarisation beyond it. The motion and its forces are only those within the cell. By the forces that set off that motion, the phonons' mean energy is 25 meV, and so the Huang–Rhys factor is 29. That makes the band 0.32 eV wide at half its height in the cold, and 0.47 eV at 300 K. The two states' parabolas cross 0.07 eV up, which is the classical barrier to capture without light. Any error in HSE06's gap passes into these energies. Stiff modes rule the phonons' mean energy, so the Huang–Rhys factor is a lower bound. By these energies so much of what the capture frees goes to phonons that it would hardly give light, so its peak and width are only for information. In our tests in GaN, this method's emission peaks were 0.15 to 0.9 eV too low.", "The charge 0 is stable by only 0.08 eV, which is within this method's error, so it may not be stable at all. This Zn has no valence electron left to give once the defect's charge is −1, so at +1 the further holes are on the host's atoms. Only the nearest neighbours are listed, so longer bonds may be left out."]}, "run_times": {"this_property": ["Our DFT code, r²SCAN single point (14 atoms, 3×3×3 k-mesh): 11 s on 4 vCPUs (Intel Xeon).", "Our DFT code, HSE06 single point (14 atoms, 48 k-points): 53 s on 16 vCPUs (Intel Xeon).", "Our DFT code, r²SCAN single point with band energies (14 atoms, 4×4×4 k-mesh, bands at 4 k-points): 18 s on 4 vCPUs (Intel Xeon).", "Our DFT code, r²SCAN DFPT Γ-point phonons, permittivity and Born charges with their ground state (14 atoms, 4×4×4 k-mesh, 5×5×5 k-mesh for the density and further k-points of its own for the field's response): 68 s on 16 vCPUs (AMD EPYC).", "pydefect, finite-size charge corrections, 16 runs: 2 s each on 4 vCPUs (Intel Xeon), summing to 32 s.", "Its runs, timed or not, include those on the perfect crystal, and any on an element, but not those behind its hull of competing phases."]}}